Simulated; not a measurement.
{"formula": "TiFePt2", "space_group": "P4/mmm", "property": "magnetocrystalline anisotropy and orbital moments", "method": {"name": "r²SCAN with spin–orbit coupling, in the projected form, by second variation, summed by tetrahedra", "program": "dft", "known_error": "On 20 ferromagnetic metals in our tests, given their measured structures and orders, it had the measured easy direction for 16 and the anisotropy constant within a factor of two for 10, but another order can reverse its sign. r²SCAN has no unique form for spins that can tilt. On 60 random magnets with small cells, in the DFT code but with smearing, older PAW data and coarser k-meshes, the spin–orbit part in its multicollinear form, which we trust less, differed from the projected form's by a median of 21%, and had the other sign for 6. In the projected form, second variation came within 10% of self-consistent runs for 56 of the 58 of those that had both."}, "notes": ["The anisotropy field is 2K/M, the magnetic hardness is √(K/μ₀M²), and the bound on the energy product is for a coercivity as large as that field.", "With so heavy an element, second variation can be a third off a self-consistent result.", "The anisotropy is for 0 K, and includes the dipolar energy. We haven't tested the orbital moments against measurements.", "The remaining notes are on the crystal's structure and ground state.", "r²SCAN puts the magnetic metals Cr, Fe and Co too low in energy beside many of their compounds, so one that has been made can seem unstable, most of all where that element is among its competing phases.", "r²SCAN can give a metal moments that are too large, or that the real one lacks, and can choose the wrong order."], "caution": "The crystal's structure or ground state is in some doubt; see the notes after the results.", "structure": {"cell": {"a": 3.874, "c": 3.828}, "sites": [["Ti", "1a", 0, 0, 0], ["Fe", "1c", 0.5, 0.5, 0], ["Pt", "2e", 0, 0.5, 0.5]], "relaxed_in": "r²SCAN", "starting_structure": "a calculated one from the Alexandria database"}, "values": {"anisotropy_constant_MJ_per_m3": 1.24, "anisotropy_energy_meV_per_magnetic_atom": 0.45, "easy_axis": "c", "direction_is_clear_of_the_k_point_error": true, "anisotropy_field_T": 7.8, "magnetic_hardness_parameter": 3.14, "bound_on_the_energy_product_kJ_per_m3": 32, "spin_magnetisation_T": 0.4, "orbital_moments_μB": {"spins along c": {"Ti": -0.01, "Fe": 0.061, "Pt": 0.03}, "spins along [110]": {"Ti": -0.023, "Fe": 0.056, "Pt": 0.031}}}, "ground_state": {"method": "r²SCAN", "program": "dft", "energy_above_hull_meV_per_atom": 14, "magnetic_order": "ferrimagnetic"}, "notes_on_the_results": {"notes": ["Spin–orbit coupling is added to the collinear state by second variation. In r²SCAN the spin moments within atomic spheres are Ti −0.79, Fe 2.87, Pt 0.12 μB. The magnetic atoms are taken to be those of Fe.", "The easy axis is c. Spins at right angles to it, along [110], cost 0.45 meV per magnetic atom more, so K = 1.24 MJ/m³, to within about 0.12 from the k-points and how they are summed.", "In meV per magnetic atom, the energy along [110] less that along c is made of +0.393 from spin–orbit coupling in second variation with smearing, +0.016 from removing the smearing and +0.038 from the dipolar fields between the atoms (without a sample's shape). Half the change in each element's spin–orbit energy is Ti −0.003, Fe −0.083, Pt +0.310. That splits what two elements cause together equally between them, and would add up to the first part if second order were exact. Here the shares add up to +0.223, which is far from it, so they are at best a rough guide to which element causes the anisotropy.", "Orbital moments are means over a site's atoms, projected on orthogonalised (Löwdin) atomic orbitals, in second variation, and positive where parallel to the atom's spin.", "The dipolar part is summed over the spin density of the run without spin–orbit coupling. It leaves out each atom's field on itself, taking an atom to be all the points that lie nearest to it.", "In its projected form, r²SCAN sees the spin density only along the direction that is being tested, so a tilt of the spins away from that direction has no exchange field.", "The finest k-mesh has 18,522 points. The directions' energies are summed on it by tetrahedra, which have no smearing but converge more slowly with the k-mesh. The density, the spin and orbital moments and the elements' shares have a Gaussian smearing of 0.1 eV. The PAW data and the cutoff, of 627 eV, are the defaults of the DFT code.", "The remaining notes are on the crystal's structure and ground state.", "The crystal lies 14 meV per atom above another structure of this formula, one from Alexandria in space group I4/mmm."]}, "run_times": {"this_property": ["r²SCAN single point (4 atoms, 686 k-points, spin-polarised): 12 s on 4 vCPUs (Intel Xeon).", "NumPy and SciPy, dipolar sum over the spin density: 2 s on 4 vCPUs (Intel Xeon).", "r²SCAN single point with force-theorem magnetic anisotropy, continued from the converged state, 2 runs (4 atoms, 686 k-points, spin-polarised): 98 s (5,488-point k-mesh for the non-self-consistent bands) and 4.5 min (18,522-point k-mesh for the non-self-consistent bands) on 4 vCPUs (Intel Xeon).", "Together these used 25 vCPU-minutes."]}}